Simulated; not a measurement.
{"formula": "Gd3BiO4Cl4", "space_group": "Amm2", "property": "electric field gradients and quadrupole couplings", "method": {"name": "r²SCAN", "program": "dft", "known_error": "In our tests on 74 crystals, none a known magnet or with a U, 83 quadrupole couplings lay typically 10% from the measured ones, but small ones can be far off, and in four salts with nearly degenerate d orbitals Fe's Mössbauer splittings were mostly 1.6 to 3 times too large."}, "notes": ["The gradients are for atoms at rest. Vzz is the tensor's principal value of largest size. A coupling is the size of eQVzz/h, for the isotope's tabulated quadrupole moment Q (Stone, IAEA, INDC(NDS)-0833, 2021, and for Bi arXiv:2503.19488). A site's number counts its element's sites in the structure's order. The gradients are calculated with harder PAW data than usual, which can change the gradients at elements other than Bi by about a tenth.", "Spin–orbit coupling is left out, which can move the gradients at and beside Gd and Bi. In our tests it moved some heavy elements' by next to nothing, and Bi's in Bi₂Se₃ by over half.", "The gradient at Gd1 and Gd2 is less sure than the known error says: in our tests on three metals, Gd's was 0.4 to 1.6 times the measured one.", "The gradients are those of the magnetic state, whose order, uneven filling of the orbitals or slight distortion can give a site a gradient or an asymmetry that the structure's symmetry forbids. Where it makes a site's atoms differ, the largest is given. An NQR line leaves out the hyperfine field of that order, which would split it.", "The remaining notes are on the crystal's structure and ground state.", "With spin–orbit coupling a gap in r²SCAN is usually too narrow, so it needn't be nearer the real one than the gap without.", "r²SCAN can choose the wrong magnetic order, or give one to a crystal that really has none."], "caution": "Some of these results are doubtful; see the notes after them.", "structure": {"cell": {"a": 3.901, "b": 7.824, "c": 14.085}, "sites": [["Gd", "2a", 0, 0, 0], ["Gd", "4e", 0.5, 0.2464, 0.1716], ["Bi", "2a", 0, 0, 0.5052], ["O", "2b", 0.5, 0, 0.0863], ["O", "2b", 0.5, 0, 0.5864], ["O", "4d", 0, 0.247, 0.5859], ["Cl", "2a", 0, 0, 0.2617], ["Cl", "2a", 0, 0, 0.7606], ["Cl", "4e", 0.5, 0.2314, 0.8997]], "relaxed_in": "r²SCAN", "starting_structure": "a calculated one, made by putting other elements into a structure from the Materials Project or the Crystallography Open Database and relaxing it with the learned potential PET-OMat"}, "values": {"sites": {"Gd1": {"Vzz_1e21_V_per_m2": 11.8, "asymmetry": 0.33, "isotope": "155Gd", "quadrupole_coupling_size_MHz": 361, "highest_NQR_line_MHz": 184}, "Gd2": {"Vzz_1e21_V_per_m2": 9.52, "asymmetry": 0.04, "isotope": "155Gd", "quadrupole_coupling_size_MHz": 292, "highest_NQR_line_MHz": 146}, "Bi": {"Vzz_1e21_V_per_m2": -21.2, "asymmetry": 0.3, "Vzz_axis": "along c", "isotope": "209Bi", "quadrupole_coupling_size_MHz": 216, "highest_NQR_line_MHz": 35.7}, "O1": {"Vzz_1e21_V_per_m2": 0.54, "asymmetry": 0.06, "isotope": "17O", "quadrupole_coupling_size_MHz": 0.335, "highest_NQR_line_MHz": 0.1}, "O2": {"Vzz_1e21_V_per_m2": 4.13, "asymmetry": 0.94, "isotope": "17O", "quadrupole_coupling_size_MHz": 2.56, "highest_NQR_line_MHz": 0.683}, "O3": {"Vzz_1e21_V_per_m2": 3.97, "asymmetry": 0.16, "isotope": "17O", "quadrupole_coupling_size_MHz": 2.46, "highest_NQR_line_MHz": 0.734}, "Cl1": {"Vzz_1e21_V_per_m2": -4.58, "asymmetry": 0.06, "isotope": "35Cl", "quadrupole_coupling_size_MHz": 9.06, "highest_NQR_line_MHz": 4.53}, "Cl2": {"Vzz_1e21_V_per_m2": -3.11, "asymmetry": 0.21, "isotope": "35Cl", "quadrupole_coupling_size_MHz": 6.15, "highest_NQR_line_MHz": 3.1}, "Cl3": {"Vzz_1e21_V_per_m2": -1.45, "asymmetry": 0.79, "isotope": "35Cl", "quadrupole_coupling_size_MHz": 2.87, "highest_NQR_line_MHz": 1.57}}}, "ground_state": {"method": "r²SCAN", "program": "dft", "energy_above_hull_meV_per_atom": 0, "magnetic_order": "ferrimagnetic", "kind_of_order_is_decided_in_this_method": false}, "notes_on_the_results": {"notes": ["By Löwdin's projections, Bi's p orbital along the axis of Vzz holds 0.63 electrons, and the two across it 0.52 each on average. These counts move charge from anions to cations, so they compare only between sites with like neighbours, and to about 0.03 electron. In our tests an imbalance of under 0.2 electron followed the gradient poorly.", "Where the asymmetry is near 1, Vzz's sign and axis say little.", "The remaining notes are on the crystal's structure and ground state.", "The magnetic order is undecided, since the lowest states are too close to rank with confidence.", "Without spin–orbit coupling, a wide gap in r²SCAN of an oxide of Bi is typically within about 10% of the measured edge of absorption."]}, "run_times": {"this_property": ["r²SCAN single point with electric field gradients (12 atoms, 168 k-points, spin-polarised, 800 eV cutoff): 6.5 min on 4 vCPUs (Intel Xeon).", "r²SCAN single point (12 atoms, 168 k-points, spin-polarised): 3.3 min on 4 vCPUs (Intel Xeon).", "Together these used 39 vCPU-minutes."]}}